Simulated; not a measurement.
{"formula": "Nb5Ga", "space_group": "Cmmm", "property": "relaxed structure and formation energy", "method": {"name": "r²SCAN", "program": "dft", "known_error": "On alloys and other crystals with few anions or none in our tests, it missed measured formation enthalpies by 0.05 eV per atom and volumes by 1.5% on average. Its competing phases and elements may have used one too. Put on one zero, their energies agreed within 0.13 meV per atom in nine of ten, but about one magnetic run in fifty ended in another state."}, "notes": ["A learned potential took the relaxation's first steps, and DFT finished it. No distortion of lower symmetry was looked for, except any that an order of spins or orbitals brings, so the crystal may be unstable against one.", "The hull is built from a list of measured and predicted phases of these elements, in the same method. Most of those were relaxed by a learned potential and then loosely by DFT, which in a few left the potential's cell as it was.", "In our tests the cohesive energies of 22 transition metals missed by 0.4 eV per atom on average, and a compound carries its elements' errors in proportion.", "The states at the Fermi level are averaged over about 0.1 eV.", "A label such as Nb1 counts that element's sites, in the structure's order.", "The formation energy is relative to bcc Nb and α-Ga.", "Our list of phases has no other structure of this formula, so none was compared."], "values": {"formation_energy_eV_per_atom": -0.149, "energy_above_hull_meV_per_atom": 38, "cohesive_energy_eV_per_atom": 5.98, "band_gap_eV": 0.0, "states_at_fermi_level_per_eV_per_atom": 0.85, "unenhanced_sommerfeld_coefficient_mJ_per_K2_per_mol_of_atoms": 1.99, "density_g_per_cm3": 8.46, "volume_Å3_per_atom": 17.48, "magnetic_order": "none", "dimensions_of_bonding": 3, "is_polar": false, "nearest_neighbours_Å": {"Nb–Nb": 2.78, "Nb–Ga": 2.82}, "neighbours": {"Nb1": "10 Nb (4 at 2.78, 4 at 3.20 and 2 at 3.45 Å) and 4 Ga at 2.82 Å", "Nb2": "12 Nb at 2.82 to 3.45 Å and 2 Ga at 2.87 Å", "Nb3": "12 Nb (8 at 2.78 to 2.90 and 4 at 3.32 to 3.45 Å) and 2 Ga at 3.12 Å", "Ga": "12 Nb (4 at 2.82, 4 at 2.87 and 4 at 3.12 Å)"}, "shortest_distances_of_other_pairs_Å": {"Ga–Ga": 3.45}, "lowest_mixture_of_other_formulas": [{"formula": "Nb", "share_of_atoms": 0.583}, {"formula": "Nb3Ga2", "space_group": "P4/mbm", "share_of_atoms": 0.417, "formation_energy_eV_per_atom": -0.449, "structure_is_from": "the Materials Project"}], "energy_above_that_mixture_meV_per_atom": 38}, "structure": {"cell": {"a": 4.469, "b": 13.619, "c": 3.446}, "sites": [["Nb", "2a", 0, 0, 0], ["Nb", "4i", 0, 0.3315, 0], ["Nb", "4j", 0, 0.1601, 0.5], ["Ga", "2c", 0.5, 0, 0.5]], "relaxed_in": "r²SCAN", "before_relaxation": {"source": "a calculated one from the Alexandria database", "space_group": "Cmmm", "cell": {"a": 4.515, "b": 13.716, "c": 3.449}, "sites": [["Nb", "2a", 0, 0, 0], ["Nb", "4i", 0, 0.3317, 0], ["Nb", "4j", 0, 0.1609, 0.5], ["Ga", "2c", 0.5, 0, 0.5]]}}, "notes_on_the_results": {"notes": ["The relaxed crystal is itself among the listed phases, one from Alexandria.", "No lower state came from starting with parallel or opposed spins."]}, "run_times": {"relaxation_and_ground_state": ["The learned potential PET-MAD, first guess at the structure, which DFT may not use (6 atoms): 13 s on 4 vCPUs (AMD EPYC).", "r²SCAN single point, 11 runs (6 atoms): from 9 s (320 k-points, light settings) to 19 s (320 k-points, spin-polarised, light settings) on 4 vCPUs (AMD EPYC), summing to 2.5 min.", "r²SCAN relaxation (6 atoms, 336 k-points, 6 steps): 18 s on 4 vCPUs (AMD EPYC).", "r²SCAN relaxation (6 atoms, 864 k-points, 5 steps): 14 s on 16 vCPUs (AMD EPYC).", "r²SCAN single point with band energies (6 atoms, 384 k-points, bands at 358 k-points): 11 s on 16 vCPUs (AMD EPYC).", "Together these used 19 vCPU-minutes."]}}